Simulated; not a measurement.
{"formula": "PdInTeO6", "space_group": "P4_2nm", "property": "phonon spectrum", "method": {"name": "harmonic phonons by finite displacements in r²SCAN", "program": "Our DFT code for the forces and phonopy 4.13 for the interpolation, with our own scripts for the force constants and sums", "known_error": "In our tests of r²SCAN, 11 of 136 crystals with a measured structure had an imaginary mode, and in 7 crystals whose lowest mode was at 20i to 73i cm⁻¹, VASP's lay within 9 cm⁻¹ of it."}, "notes": ["The force constants are from frozen waves at 6 distinct wavevectors, on a superlattice that is at least 9 Å across.", "The electrons are smeared by 0.15 eV, which weakens any anomaly that comes from the Fermi surface.", "The zone's boundary is listed only where a wave doubles the cell.", "The k-points can move a metal's low modes far: in our tests a denser mesh raised one by half in one metal, and made a large imaginary one real in another.", "The spectrum is that of this magnetic state, and weak moments that the real metal lacks could hide an instability.", "The dispersion's lines are in the reciprocal axes of the conventional cell, and run from Γ up to the wave that doubles the primitive cell. A point with * is interpolated, which is least sure for the lowest branches, and can make a real mode imaginary. On a superlattice under 10 Å across, a low mode with * can be off by half or more, as one was in our test of HfVGe.", "A negative frequency is an imaginary one.", "The values leave out spin–orbit coupling.", "The remaining notes are on the crystal's structure and ground state.", "Without a U, r²SCAN can turn an insulating oxide or halide with moments into a metal.", "r²SCAN can give a metal moments that are too large, or that the real one lacks, and can choose the wrong order."], "caution": "Some of these results are doubtful; see the notes after them.", "structure": {"cell": {"a": 4.741, "c": 9.567}, "sites": [["Pd", "2a", 0, 0, 0], ["In", "2a", 0, 0, 0.331], ["Te", "2a", 0, 0, 0.6648], ["O", "4c", 0.1842, 0.1842, 0.8212], ["O", "4c", 0.1908, 0.1908, 0.5113], ["O", "4c", 0.2097, 0.2097, 0.1639]], "relaxed_in": "r²SCAN", "starting_structure": "a calculated one from the Alexandria database"}, "values": {"has_imaginary_modes": true, "most_imaginary_frequency_cm-1": -447, "most_imaginary_at": "R", "highest_frequency_cm-1": 739, "optical_frequencies_at_gamma_cm-1": [-412, -219, -219, 86, 110, 110, 120, 120, 153, 161, 184, 184, 230, 232, 232, 236, 236, 242, 242, 262, 262, 266, 269, 285, 287, 287, 310, 310, 338, 347, 415, 476, 476, 482, 482, 499, 507, 543, 543, 554, 570, 581, 581, 582, 605, 625, 625, 648, 654, 735, 739], "frequencies_at_zone_boundary_cm-1": {"R": [-447, -447, -208, -208, 34, 34, 117, 117, 127, 127, 148, 148, 158, 158, 178, 178, 184, 184, 205, 205, 227, 227, 239, 239, 250, 250, 263, 263, 294, 294, 312, 312, 324, 324, 361, 361, 464, 464, 499, 499, 508, 508, 526, 526, 596, 596, 608, 608, 650, 650, 671, 671, 730, 730], "X": [-431, -431, -194, -194, -20, -20, 116, 116, 139, 139, 147, 147, 154, 154, 166, 166, 184, 184, 211, 211, 223, 223, 246, 246, 255, 255, 272, 272, 279, 279, 312, 312, 321, 321, 367, 367, 479, 479, 493, 493, 501, 501, 527, 527, 590, 590, 609, 609, 653, 653, 671, 671, 730, 730], "A": [-414, -218, -218, 88, 88, 111, 111, 122, 122, 125, 156, 165, 179, 181, 189, 189, 196, 207, 207, 218, 218, 230, 230, 244, 269, 269, 269, 275, 284, 311, 323, 323, 366, 366, 464, 464, 482, 484, 508, 508, 522, 529, 547, 547, 580, 580, 603, 605, 629, 629, 661, 669, 724, 735], "M": [-231, -231, -224, -224, 86, 86, 95, 95, 120, 120, 142, 142, 185, 185, 187, 187, 208, 208, 219, 219, 223, 223, 239, 239, 273, 273, 289, 289, 290, 290, 330, 330, 340, 340, 482, 482, 484, 484, 493, 493, 526, 526, 547, 547, 580, 580, 604, 604, 629, 629, 665, 665, 730, 730], "Z": [-208, -208, -118, -118, 54, 54, 88, 88, 123, 123, 132, 132, 160, 160, 176, 176, 198, 198, 229, 229, 249, 249, 253, 253, 255, 255, 283, 283, 312, 312, 323, 323, 343, 343, 456, 456, 499, 499, 518, 518, 542, 542, 559, 559, 581, 581, 595, 595, 625, 625, 652, 652, 737, 737]}, "dispersion_cm-1": {"(ζ, 0, 0)": {"ζ = 0": [-412, -219, -219, 0, 0, 0, 86, 110, 110, 120, 120, 153, 161, 184, 184, 230, 232, 232, 236, 236, 242, 242, 262, 262, 266, 269, 285, 287, 287, 310, 310, 338, 347, 415, 476, 476, 482, 482, 499, 507, 543, 543, 554, 570, 581, 581, 582, 605, 625, 625, 648, 654, 735, 739], "ζ = 1/4*": [-421, -266, -185, -137, 12, 72, 101, 105, 112, 118, 124, 149, 165, 170, 177, 194, 204, 210, 223, 233, 241, 247, 248, 255, 255, 264, 273, 275, 289, 290, 305, 336, 341, 343, 361, 434, 475, 484, 489, 493, 506, 509, 525, 547, 590, 594, 603, 615, 637, 646, 669, 670, 734, 734], "ζ = 5/12*": [-438, -398, -192, -180, -97, 88, 104, 123, 136, 136, 139, 144, 151, 160, 166, 171, 188, 190, 210, 216, 225, 226, 248, 248, 253, 257, 269, 276, 279, 280, 307, 316, 317, 329, 356, 383, 477, 481, 490, 493, 503, 505, 521, 533, 589, 592, 608, 610, 648, 658, 667, 673, 730, 731], "ζ = 1/2": [-431, -431, -194, -194, -20, -20, 116, 116, 139, 139, 147, 147, 154, 154, 166, 166, 184, 184, 211, 211, 223, 223, 246, 246, 255, 255, 272, 272, 279, 279, 312, 312, 321, 321, 367, 367, 479, 479, 493, 493, 501, 501, 527, 527, 590, 590, 609, 609, 653, 653, 671, 671, 730, 730]}, "(ζ, ζ, 0)": {"ζ = 0": [-412, -219, -219, 0, 0, 0, 86, 110, 110, 120, 120, 153, 161, 184, 184, 230, 232, 232, 236, 236, 242, 242, 262, 262, 266, 269, 285, 287, 287, 310, 310, 338, 347, 415, 476, 476, 482, 482, 499, 507, 543, 543, 554, 570, 581, 581, 582, 605, 625, 625, 648, 654, 735, 739], "ζ = 1/6*": [-417, -223, -222, -112, -39, 72, 102, 110, 112, 119, 121, 156, 164, 166, 188, 189, 207, 220, 225, 232, 241, 247, 250, 257, 262, 269, 279, 281, 283, 284, 304, 340, 343, 346, 421, 464, 480, 483, 489, 498, 509, 514, 522, 553, 564, 581, 613, 618, 624, 627, 651, 702, 734, 736], "ζ = 1/4*": [-408, -261, -224, -149, -37, 87, 101, 116, 119, 137, 143, 152, 163, 167, 170, 190, 195, 214, 215, 226, 237, 239, 247, 251, 261, 267, 275, 280, 286, 287, 301, 335, 343, 343, 387, 455, 479, 485, 486, 497, 504, 510, 518, 541, 557, 580, 608, 615, 628, 634, 658, 711, 731, 735], "ζ = 1/2": [-231, -231, -224, -224, 86, 86, 95, 95, 120, 120, 142, 142, 185, 185, 187, 187, 208, 208, 219, 219, 223, 223, 239, 239, 273, 273, 289, 289, 290, 290, 330, 330, 340, 340, 482, 482, 484, 484, 493, 493, 526, 526, 547, 547, 580, 580, 604, 604, 629, 629, 665, 665, 730, 730]}, "(0, 0, ζ)": {"ζ = 0": [-412, -219, -219, 0, 0, 0, 86, 110, 110, 120, 120, 153, 161, 184, 184, 230, 232, 232, 236, 236, 242, 242, 262, 262, 266, 269, 285, 287, 287, 310, 310, 338, 347, 415, 476, 476, 482, 482, 499, 507, 543, 543, 554, 570, 581, 581, 582, 605, 625, 625, 648, 654, 735, 739], "ζ = 1/4*": [-344, -213, -213, 33, 33, 63, 98, 100, 100, 126, 126, 148, 163, 180, 180, 202, 216, 233, 233, 238, 244, 244, 259, 259, 265, 271, 285, 285, 287, 317, 317, 340, 346, 362, 463, 463, 493, 493, 511, 512, 543, 543, 556, 565, 581, 581, 586, 602, 625, 625, 649, 654, 736, 738], "ζ = 1/2": [-208, -208, -118, -118, 54, 54, 88, 88, 123, 123, 132, 132, 160, 160, 176, 176, 198, 198, 229, 229, 249, 249, 253, 253, 255, 255, 283, 283, 312, 312, 323, 323, 343, 343, 456, 456, 499, 499, 518, 518, 542, 542, 559, 559, 581, 581, 595, 595, 625, 625, 652, 652, 737, 737]}}, "density_of_states": {"bin_width_cm-1": 40, "percent_of_modes": [0, 1, 6, 8, 9, 9, 11, 6, 6, 2, 1, 4, 8, 4, 4, 6, 4, 1, 4], "percent_imaginary": 7.9}, "mean_frequency_cm-1": null, "zero_point_energy_meV_per_atom": null, "vibrational_entropy_J_per_K_mol_atoms": null, "isochoric_heat_capacity_J_per_K_mol_atoms": null}, "ground_state": {"method": "r²SCAN", "program": "our DFT code", "energy_above_hull_meV_per_atom": 66, "magnetic_order": "ferromagnetic", "kind_of_order_is_decided_in_this_method": false}, "notes_on_the_results": {"notes": ["The imaginary modes weren't calculated again with more k-points, although too few can make one where the bands are steep.", "There are imaginary modes at 6 of the 6 wavevectors that were calculated. The lowest calculated mode is 447i cm⁻¹ at R. It has 93% of its kinetic energy on O. O moves furthest. So in r²SCAN the crystal would distort at 0 K, but that functional can invent such a mode in a magnetic metal. In our test it gave a stable ferromagnet (hcp Co) a mode of about 250i cm⁻¹ in two codes, where PBEsol has a real one at 266 cm⁻¹.", "The sums over the modes don't count as values, since they need every mode to be real. With every imaginary mode, which is 7.9% of all, taken as a real one of the same size, the sums over the zone give a mean frequency of 347 cm⁻¹, a zero-point energy of 64.4 meV per atom, and at 298 K an entropy of 19.7 and a heat capacity of 19.4 J/(K·mol of atoms). The lowest gap in the spectrum runs from 711 to 724 cm⁻¹.", "It's calculated as a metal, without LO–TO splitting, so if the real crystal has a gap, the top of each band of modes may be too low.", "The forces are those of its calculated ferromagnetic order at 0 K.", "The remaining notes are on the crystal's structure and ground state.", "The magnetic order is undecided, since the lowest states are too close to rank with confidence."]}, "run_times": {"this_property": ["Our DFT code, r²SCAN single point, 74 runs (spin-polarised): from 24 s (18 atoms, 256 k-points) to 4.5 min (36 atoms, 128 k-points) on 16 vCPUs, summing to 2.3 h.", "phonopy, phonon spectrum and thermal properties from given force constants (18 atoms): 3 s on 4 vCPUs (AMD EPYC).", "phonopy, phonon density of states from given force constants (18 atoms): 2 s on 4 vCPUs (AMD EPYC).", "phonopy, phonon dispersion from given force constants (18 atoms): 2 s on 4 vCPUs (AMD EPYC).", "Together these used 36 vCPU-hours."]}}